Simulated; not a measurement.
{"formula": "C10H8CdClN3O2", "space_group": "P-1", "property": "refractive index and optical absorption", "method": {"name": "r²SCAN+rVV10 by independent particles, moved to HSE06's gap, without excitons, local fields, phonons or spin–orbit coupling", "program": "dft", "known_error": "In our tests on 54 crystals with direct gaps over 1.2 eV, it missed the refractive index measured below the gap by 3% on average, while Abbe numbers were about a quarter too high, and absorption near the edge was often only half the measured."}, "notes": ["Local fields would lower the index and the absorption most for light polarised perpendicular to its chains.", "The onsets share the error of HSE06's gap. In our tests on 150 semiconductors to which it gave 1 to 4 eV, HSE06 missed the measured gap by 0.3 eV on average, and was up to about 1 eV too narrow in ionic ones.", "Coordinates of k are in the reciprocal axes of the conventional cell.", "The remaining notes are on the crystal's structure and ground state.", "The gap in r²SCAN+rVV10 is typically 20 to 30% too narrow, by our tests."], "values": {"refractive_index_at_long_wavelengths": 1.79, "electronic_permittivity": 3.21, "refractive_index_at_589_nm": 1.85, "refractive_index_at_589_nm_by_polarisation": {"at 41° from b": 1.6, "at 30° from c": 1.86, "at 46° from a": 2.05}, "birefringence_at_long_wavelengths": 0.376, "birefringence_at_589_nm": 0.445, "abbe_number": 19, "onset_of_direct_absorption_at_1_per_μm_eV": 3.98, "onset_above_band_gap_eV": 0.18, "onset_of_direct_absorption_at_10_per_μm_eV": 3.99, "direct_absorption_at_589_nm_per_μm": 0, "efficiency_of_an_ideal_solar_cell_0.5_μm_thick_by_direct_absorption_percent": 0.0}, "structure": {"cell": {"a": 7.847, "b": 8.47, "c": 9.023, "alpha": 88.19, "beta": 75.82, "gamma": 70.32}, "sites": [["Cd", "2i", 0.0569, 0.303, 0.3754], ["C", "2i", 0.0629, 0.2761, 0.0224], ["C", "2i", 0.0916, 0.7772, 0.8968], ["C", "2i", 0.1116, 0.2773, 0.8635], ["C", "2i", 0.2139, 0.8344, 0.9524], ["C", "2i", 0.2431, 0.0111, 0.4802], ["C", "2i", 0.2633, 0.3249, 0.7933], ["C", "2i", 0.3024, 0.3692, 0.0404], ["C", "2i", 0.3309, 0.8672, 0.8231], ["C", "2i", 0.3527, 0.849, 0.5417], ["C", "2i", 0.362, 0.3708, 0.8827], ["O", "2i", 0.0968, 0.111, 0.5654], ["O", "2i", 0.3108, 0.0371, 0.344], ["N", "2i", 0.1328, 0.7751, 0.7437], ["N", "2i", 0.1569, 0.323, 0.1091], ["N", "2i", 0.2783, 0.829, 0.701], ["H", "2i", 0.0346, 0.2395, 0.7953], ["H", "2i", 0.2162, 0.8519, 0.0698], ["H", "2i", 0.3017, 0.3289, 0.6699], ["H", "2i", 0.3568, 0.7424, 0.4741], ["H", "2i", 0.3715, 0.4067, 0.1164], ["H", "2i", 0.4458, 0.9143, 0.8064], ["H", "2i", 0.4816, 0.4081, 0.831], ["H", "2i", 0.4956, 0.8457, 0.5284], ["Cl", "2i", 0.2373, 0.4932, 0.424]], "relaxed_in": "r²SCAN+rVV10", "starting_structure": "a measured one from the Crystallography Open Database"}, "ground_state": {"method": "r²SCAN+rVV10", "program": "dft", "energy_above_hull_meV_per_atom": 212, "magnetic_order": "none"}, "notes_on_the_results": {"notes": ["Every transition is moved up by 0.78 eV, which makes the least direct gap 3.98 eV, as in HSE06. The band gap in HSE06 is 3.80 eV, and without phonons nothing is absorbed between the two.", "The transition across r²SCAN+rVV10's least direct gap, at a point near k = (0.02, 0.18, 0.11), is allowed: its Kane energy 2|p|²/m is 1.04 eV, as a mean over polarisations.", "Some polarisation reaches 1 per μm at 3.98 eV, and at 4.42 eV all of them do, a spread of 0.44 eV. The first polarisation lies at 41° from a and the last at 43° from b, 83° apart.", "Up to 11 eV, the mean ε₂, smoothed, has peaks of 2.9 at 4.1 eV, 3.1 at 4.8 eV, 1.6 at 5.4 eV and 2.6 at 6.7 eV."]}, "run_times": {"this_property": ["HSE06 single point with band energies (50 atoms, 12 k-points, bands at 8 k-points): 56 s on 16 vCPUs (AMD EPYC).", "r²SCAN+rVV10 single point with independent-particle optics, 2 runs (50 atoms, 36 k-points): 31 s (1 k-point for the optics, 72 empty bands) and 7.2 min (128 empty bands) on 16 vCPUs (AMD EPYC).", "Together these used 2.3 vCPU-hours."]}}